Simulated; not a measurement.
{"formula": "Sn2P2S6", "space_group": "P2_1/c", "property": "Seebeck coefficient against doping and temperature", "of": {"carriers": "electrons"}, "method": {"name": "Boltzmann equation at a constant relaxation time, on r²SCAN's bands with spin–orbit coupling", "program": "The DFT code and BoltzTraP2 26.3.1", "known_error": "In our only tests with gaps over 1 eV in r²SCAN, on three oxides and TiCoSb, whose gaps reach 2.2 eV, it fell short of all 14 measured coefficients, typically by a third. Our checks add no k-points between the lines that a note describes, so a value can occasionally be off by several times what they show, above all where many bands cross near an edge, as in a supercell."}, "notes": ["Each mass is that of one parabolic band with as many electrons and the same conductivity or Seebeck coefficient.", "The values without an axis are for grains of all orientations side by side. In so low a symmetry the axes are the conductivity's principal ones, which are found anew at each doping and temperature.", "While one sign of carrier conducts, the coefficient depends on how the relaxation time changes with energy, and not on its length. The second set of values has scattering in proportion to the density of states, which in doped crystals missed measurements by more, nearly always falling short, and sometimes had the wrong sign.", "The highest power factor is sought among the dopings of 10¹⁷ to 10²¹ per cm³ that give the coefficient the carriers' own sign, and leave the Fermi level within 0.5 eV of the gap.", "Doping only moves the Fermi level in the static crystal's bands, which is crude at 10²¹ per cm³. Phonon drag and polarons are left out, and whether the crystal can be so doped or so heated isn't calculated.", "The remaining notes are on the crystal's structure and ground state.", "A real form can lie above another if it is made at high pressure or temperature. DFT can also misrank two forms, as r²SCAN puts rutile above anatase, and hcp Co above bcc.", "The gap in r²SCAN is typically 20 to 30% too narrow, by our tests."], "caution": "The crystal's structure or ground state is in some doubt; see the notes after the results.", "structure": {"cell": {"a": 6.575, "b": 7.657, "c": 11.508, "beta": 123.83}, "sites": [["Sn", "4e", 0.2397, 0.1491, 0.2832], ["P", "4e", 0.1243, 0.605, 0.0711], ["S", "4e", 0.097, 0.2024, 0.94], ["S", "4e", 0.2986, 0.6871, 0.9792], ["S", "4e", 0.3538, 0.0008, 0.7625]], "relaxed_in": "r²SCAN", "starting_structure": "a calculated one from the Materials Project"}, "values": {"net_doping_per_cm3": [1e+18, 1e+19, 1e+20, 1e+21], "seebeck_coefficient_microvolt_per_K": {"300 K": [-511, -313, -126, -33], "600 K": [-586, -388, -194, -59], "900 K": [-634, -436, -242, -81]}, "seebeck_coefficient_with_scattering_by_density_of_states_microvolt_per_K": {"300 K": [-491, -293, -107, 11], "600 K": [-553, -355, -158, 4], "900 K": [-587, -389, -191, -16]}, "seebeck_coefficient_by_axis_microvolt_per_K": {"best conducting": {"300 K": [-506, -309, -122, -28], "600 K": [-580, -382, -189, -51], "900 K": [-627, -428, -234, -73]}, "second": {"300 K": [-526, -328, -136, -39], "600 K": [-600, -402, -208, -64], "900 K": [-649, -451, -256, -87]}, "third": {"300 K": [-536, -337, -144, -55], "600 K": [-612, -414, -219, -92], "900 K": [-668, -470, -275, -117]}}, "conductivity_over_relaxation_time_1e18_per_ohm_m_s": {"300 K": [0.046, 0.46, 4.7, 37], "600 K": [0.046, 0.46, 4.5, 34], "900 K": [0.042, 0.42, 4.1, 31]}, "conductivity_over_relaxation_time_by_axis_1e18_per_ohm_m_s": {"best conducting": {"300 K": [0.11, 1.1, 11, 76], "600 K": [0.11, 1.1, 10, 70], "900 K": [0.095, 0.95, 9.2, 63]}, "second": {"300 K": [0.018, 0.18, 2.0, 21], "600 K": [0.02, 0.2, 2.0, 19], "900 K": [0.02, 0.2, 2.0, 17]}, "third": {"300 K": [0.0093, 0.095, 1.1, 13], "600 K": [0.011, 0.11, 1.2, 13], "900 K": [0.012, 0.12, 1.2, 12]}}, "undoped_seebeck_coefficient_microvolt_per_K": {"900 K": -491}, "undoped_seebeck_coefficient_with_scattering_by_density_of_states_microvolt_per_K": {"900 K": -954}, "undoped_seebeck_coefficient_by_axis_microvolt_per_K": {"best conducting": {"900 K": -670}, "second": {"900 K": -384}, "third": {"900 K": null}}, "undoped_conductivity_over_relaxation_time_1e18_per_ohm_m_s": {"900 K": 5.4e-05}, "undoped_conductivity_over_relaxation_time_by_axis_1e18_per_ohm_m_s": {"best conducting": {"900 K": 0.00011}, "second": {"900 K": 2.8e-05}, "third": {"900 K": 2.5e-05}}, "undoped_carriers_of_each_sign_per_cm3": {"900 K": 910000000000000.0}, "fermi_level_above_the_conduction_band_bottom_eV": {"300 K": [-0.09, -0.03, 0.05, 0.31], "600 K": [-0.23, -0.11, 0.03, 0.29], "900 K": [-0.4, -0.22, -0.02, 0.27]}, "conductivity_mass_in_electron_masses": {"300 K": [0.61, 0.61, 0.6, 0.77], "600 K": [0.62, 0.62, 0.62, 0.83], "900 K": [0.67, 0.67, 0.68, 0.91]}, "seebeck_mass_in_electron_masses": {"300 K": [1.1, 1.1, 1.0, 1.1], "600 K": [1.0, 1.0, 0.99, 1.0], "900 K": [0.99, 0.99, 0.98, 0.95]}, "highest_power_factor_over_relaxation_time_1e10_W_per_m_K2_s": {"300 K": 7.6, "600 K": 18, "900 K": 29}, "doping_at_that_power_factor_per_cm3": {"300 K": 7e+19, "600 K": 2e+20, "900 K": 3e+20}, "seebeck_coefficient_at_that_power_factor_microvolt_per_K": {"300 K": -152, "600 K": -150, "900 K": -158}, "gap_of_these_bands_eV": 1.99}, "ground_state": {"method": "r²SCAN", "program": "dft", "energy_above_hull_meV_per_atom": 7, "magnetic_order": "none"}, "notes_on_the_results": {"notes": ["The bands have a gap of 1.99 eV, against a gap of 2.02 eV without spin–orbit coupling.", "Within 0.3 eV of their bottom, the conduction bands have minima at the zone-boundary point k = (0.5, 0, 0) (one valley) and at Γ (one valley, 0.25 eV higher). Here k is in the reciprocal axes of the conventional cell. Valleys with a barrier of under 15 meV between them count as one. Where two bands cross, the interpolation can make the crossing look like a valley.", "The sums count the calculated bands' states within 1.2 eV of the band edges, with BoltzTraP2's limit on the Fermi function's argument (fd._FD_XMAX) set to 60. For the second set, our script finds the mean squared velocity at each energy in bins of 0.005 meV, on up to eight randomly shifted k-meshes.", "BoltzTraP2 interpolated the bands from 2,169 k-points that symmetry leaves distinct, and misses further points near the edges by about 1 meV. The crystal's lattice planes lie up to 9.6 Å apart, so each k-point near a band edge was put on a line of 16 across the zone, at right angles to those planes. As a check, the sums were repeated with lines of half as many, and with a Fourier series that is smoother from one line to the next, each time with other random shifts. That changes the given tables of Seebeck coefficients and conductivities by 2% or less, with a coefficient's size taken as at least 86 μV/K and at most 500. Any that it changes by over 5%, or doesn't give, is null, as is an axis's coefficient wherever its conductivity is. So is any mass or power factor that rests on one, or itself changes by over 10%, or whose best doping isn't settled.", "The undoped values hang on the gap, and the coefficient above all on the assumption that electrons and holes have the same relaxation time. At 900 K they hold only for a perfect crystal, since a real one's defects can outnumber so few carriers. At 300 and 600 K so few carriers cross the gap that they aren't given.", "The remaining notes are on the crystal's structure and ground state.", "The crystal lies 7 meV per atom above another structure of this formula, a measured one (COD 7222638) in space group Pc."]}, "run_times": {"this_property": ["r²SCAN+SOC single point with band energies, 4 runs (20 atoms, 24 k-points): from 31 s (bands at 28 k-points) to 1.9 min (bands at 165 k-points) on 16 vCPUs (AMD EPYC), summing to 5.8 min.", "r²SCAN+SOC single point with band energies, 8 runs (20 atoms, 24 k-points): from 2.5 min (bands at 220 k-points) to 6.9 min (bands at 221 k-points) on 16 vCPUs (Intel Xeon), summing to 37 min.", "BoltzTraP2, band interpolation and Boltzmann transport, 3 runs (20 atoms, 16 bands): from 16 s (1,093 irreducible k-points) to 47 s (2,169 irreducible k-points) on 4 vCPUs (AMD EPYC), summing to 96 s.", "BoltzTraP2, band interpolation and search for valleys (20 atoms, 16 bands, 413 irreducible k-points): 3 s on 4 vCPUs (AMD EPYC).", "Together these used 11 vCPU-hours."]}}